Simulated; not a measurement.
{"material": "amorphous Hf₁O₁.₇₁N₀.₁₉ on GaN", "family": "amorphous insulators on GaN and silicon carbide", "design": {"channel": "GaN", "host": "Hf", "guest": null, "share": 0.2, "nitrogen": 0.1}, "what": "one periodic stack of amorphous Hf₁O₁.₇₁N₀.₁₉ and GaN(0001), with two interfaces", "formula": "Ga120Hf37H18N128O71", "method": "Quenched from the melt with the learned potential PET-MAD, and partly relaxed in r²SCAN with the channel's inner planes held. The barriers use this stack's line-up, HSE06 edges for the channel, and dielectric-dependent PBE0 edges for the vibrating glass. The channel is two mirrored halves, whose backs are capped with hydrogen and face each other across a gap.", "check_against_measurements": {"summary": "Barriers for holes were compared with 18 photoemission values from three groups, mostly of simple oxides on GaN. A change of insulator within one group's values was 0.63 eV off, against 1.03 eV for predicting no change, but among the metal oxides alone it was hardly better than predicting no change. Barriers for electrons failed the same check (1.6 eV off, no better than no change), and oxynitrides, the interface's own dipole and the other properties are unchecked.", "properties": {"barrier for holes": {"bar": "missed, with an error in a change of 0.63 eV, where 0.5 was allowed and predicting no change gives 1.03", "least_change_taken_as_resolved": "0.65 eV"}}, "failed": {"barrier for electrons": "an error in a change of 1.63 eV, against a bar of 0.50 and 1.60 for predicting no change"}}, "known_limit": "Against 12 measured cases on GaN and SiC, ten of this method's conduction edges were within about 0.8 eV, as often high as low. MgO's was about 3 eV too low, and that of an oxide of Al and Ti 1.5 eV too high. So a change in the barrier for electrons between insulators was no better than predicting none.", "caveats": ["By our own rule, a cell is partly crystallised if its cations' strongest Bragg peak is over half a perfect crystal's. Glassy ones have 0.15 to 0.4 of it, and some lie between.", "The hybrid's gaps of these glasses can miss those of real films by about 2 eV either way. Silica's is 9.9 eV against a measured 8.9 (Afanas'ev and Stesmans, 2000), and MgO's barriers on GaN are 2.3 eV for holes and 0.1 for electrons, against a measured 1.2 and 2.8 (Supardan and colleagues, 2019)."], "against_photoemission": "This very pair wasn't compared. In the check's HfO₂ on GaN, the barrier for holes is 0.31 eV above the median of 2 series of measurements (whose values span 1.3 eV). Nitrogen moves the valence edge, and this design may miss by another amount.", "quench_ps": 13.8, "partly_crystallised": false, "strongest_bragg_peak_of_the_cations": 0.354, "barriers_ev": {"electrons": 1.909, "holes": 0.232}, "r2scan_gap_at_one_k_point_ev": 1.879, "largest_force_left_ev_angstrom": 0.147, "structure_from_learned_potential": {"lattice_angstrom": [[9.567, 5.524, 0.0], [-9.567, 5.524, 0.0], [0.0, 0.0, 46.802]], "sites_fractional": [["Ga", 0.9946, 0.4984, 0.5982], ["Ga", 0.1705, 0.8305, 0.5982], ["Ga", 0.9974, 0.9939, 0.598], ["Ga", 0.166, 0.3333, 0.5977], ["Ga", 0.3258, 0.6605, 0.5992], ["Ga", 0.335, 0.1638, 0.5994], ["Ga", 0.4994, 0.4975, 0.5988], ["Ga", 0.6561, 0.8278, 0.5991], ["Ga", 0.501, 0.9997, 0.5986], ["Ga", 0.6654, 0.3291, 0.6001], ["Ga", 0.8324, 0.6633, 0.5984], ["Ga", 0.8393, 0.1635, 0.6027], ["N", 0.1638, 0.6627, 0.5845], ["N", 0.3351, 0.0003, 0.5853], ["N", 0.1665, 0.1644, 0.5864], ["N", 0.3337, 0.4997, 0.5853], ["N", 0.4911, 0.8296, 0.5852], ["N", 0.5, 0.3308, 0.5857], ["N", 0.6657, 0.6653, 0.5859], ["N", 0.8284, 0.9936, 0.5865], ["N", 0.6723, 0.1647, 0.5873], ["N", 0.8263, 0.4953, 0.5848], ["N", 0.0011, 0.8293, 0.5852], ["N", 0.998, 0.3297, 0.5857], ["Ga", 0.1665, 0.6662, 0.5435], ["Ga", 0.3337, 0.0002, 0.5437], ["Ga", 0.1671, 0.1665, 0.544], ["Ga", 0.3337, 0.5006, 0.5436], ["Ga", 0.4985, 0.8327, 0.5437], ["Ga", 0.5006, 0.3331, 0.5441], ["Ga", 0.6668, 0.6667, 0.544], ["Ga", 0.8323, 0.9997, 0.5444], ["Ga", 0.6684, 0.1669, 0.5447], ["Ga", 0.8322, 0.4993, 0.5436], ["Ga", 0.0001, 0.8325, 0.5437], ["Ga", 0.999, 0.3323, 0.5441], ["N", 0.0, 0.5, 0.5303], ["N", 0.1667, 0.8333, 0.5303], ["N", 0.0, 0.0, 0.5303], ["N", 0.1667, 0.3333, 0.5303], ["N", 0.3333, 0.6667, 0.5303], ["N", 0.3333, 0.1667, 0.5303], ["N", 0.5, 0.5, 0.5303], ["N", 0.6667, 0.8333, 0.5303], ["N", 0.5, 0.0, 0.5303], ["N", 0.6667, 0.3333, 0.5303], ["N", 0.8333, 0.6667, 0.5303], ["N", 0.8333, 0.1667, 0.5303], ["Ga", 0.0, 0.5, 0.4885], ["Ga", 0.1667, 0.8333, 0.4885], ["Ga", 0.0, 0.0, 0.4885], ["Ga", 0.1667, 0.3333, 0.4885], ["Ga", 0.3333, 0.6667, 0.4885], ["Ga", 0.3333, 0.1667, 0.4885], ["Ga", 0.5, 0.5, 0.4885], ["Ga", 0.6667, 0.8333, 0.4885], ["Ga", 0.5, 0.0, 0.4885], ["Ga", 0.6667, 0.3333, 0.4885], ["Ga", 0.8333, 0.6667, 0.4885], ["Ga", 0.8333, 0.1667, 0.4885], ["N", 0.1667, 0.6667, 0.4748], ["N", 0.3333, 1.0, 0.4748], ["N", 0.1667, 0.1667, 0.4748], ["N", 0.3333, 0.5, 0.4748], ["N", 0.5, 0.8333, 0.4748], ["N", 0.5, 0.3333, 0.4748], ["N", 0.6667, 0.6667, 0.4748], ["N", 0.8333, 1.0, 0.4748], ["N", 0.6667, 0.1667, 0.4748], ["N", 0.8333, 0.5, 0.4748], ["N", 0.0, 0.8333, 0.4748], ["N", 1.0, 0.3333, 0.4748], ["Ga", 0.1667, 0.6667, 0.433], ["Ga", 0.3333, 1.0, 0.433], ["Ga", 0.1667, 0.1667, 0.433], ["Ga", 0.3333, 0.5, 0.433], ["Ga", 0.5, 0.8333, 0.433], ["Ga", 0.5, 0.3333, 0.433], ["Ga", 0.6667, 0.6667, 0.433], ["Ga", 0.8333, 1.0, 0.433], ["Ga", 0.6667, 0.1667, 0.433], ["Ga", 0.8333, 0.5, 0.433], ["Ga", 0.0, 0.8333, 0.433], ["Ga", 1.0, 0.3333, 0.433], ["N", 0.0, 0.5, 0.4193], ["N", 0.1667, 0.8333, 0.4193], ["N", 0.0, 0.0, 0.4193], ["N", 0.1667, 0.3333, 0.4193], ["N", 0.3333, 0.6667, 0.4193], ["N", 0.3333, 0.1667, 0.4193], ["N", 0.5, 0.5, 0.4193], ["N", 0.6667, 0.8333, 0.4193], ["N", 0.5, 0.0, 0.4193], ["N", 0.6667, 0.3333, 0.4193], ["N", 0.8333, 0.6667, 0.4193], ["N", 0.8333, 0.1667, 0.4193], ["Ga", 0.0, 0.5, 0.3775], ["Ga", 0.1667, 0.8333, 0.3775], ["Ga", 0.0, 0.0, 0.3775], ["Ga", 0.1667, 0.3333, 0.3775], ["Ga", 0.3333, 0.6667, 0.3775], ["Ga", 0.3333, 0.1667, 0.3775], ["Ga", 0.5, 0.5, 0.3775], ["Ga", 0.6667, 0.8333, 0.3775], ["Ga", 0.5, 0.0, 0.3775], ["Ga", 0.6667, 0.3333, 0.3775], ["Ga", 0.8333, 0.6667, 0.3775], ["Ga", 0.8333, 0.1667, 0.3775], ["N", 0.1667, 0.6667, 0.3638], ["N", 0.3333, 1.0, 0.3638], ["N", 0.1667, 0.1667, 0.3638], ["N", 0.3333, 0.5, 0.3638], ["N", 0.5, 0.8333, 0.3638], ["N", 0.5, 0.3333, 0.3638], ["N", 0.6667, 0.6667, 0.3638], ["N", 0.8333, 1.0, 0.3638], ["N", 0.6667, 0.1667, 0.3638], ["N", 0.8333, 0.5, 0.3638], ["N", 0.0, 0.8333, 0.3638], ["N", 1.0, 0.3333, 0.3638], ["H", 0.3333, 1.0, 0.3421], ["H", 0.1667, 0.1667, 0.3421], ["H", 0.3333, 0.5, 0.3421], ["H", 0.5, 0.8333, 0.3421], ["H", 0.6667, 0.6667, 0.3421], ["H", 0.6667, 0.1667, 0.3421], ["H", 0.8333, 0.5, 0.3421], ["H", 0.0, 0.8333, 0.3421], ["H", 1.0, 0.3333, 0.3421], ["Ga", 0.0045, 0.5046, 0.0063], ["Ga", 0.1701, 0.8369, 0.9992], ["Ga", 0.008, 0.0041, 0.9982], ["Ga", 0.1773, 0.344, 0.9976], ["Ga", 0.3452, 0.6727, 0.9996], ["Ga", 0.337, 0.1687, 0.9991], ["Ga", 0.5013, 0.5005, 0.0007], ["Ga", 0.6703, 0.836, 0.9995], ["Ga", 0.5021, 0.0016, 0.0006], ["Ga", 0.6693, 0.3363, 0.9994], ["Ga", 0.8345, 0.6706, 0.9997], ["Ga", 0.8332, 0.1668, 0.007], ["N", 0.1739, 0.6695, 0.0129], ["N", 0.3364, 0.0018, 0.0141], ["N", 0.1693, 0.1734, 0.0123], ["N", 0.3388, 0.5051, 0.0147], ["N", 0.5074, 0.8383, 0.0149], ["N", 0.503, 0.3342, 0.0138], ["N", 0.6683, 0.6692, 0.0138], ["N", 0.8395, 0.0028, 0.0134], ["N", 0.6698, 0.1722, 0.0144], ["N", 0.8376, 0.505, 0.0138], ["N", 0.0015, 0.8351, 0.0135], ["N", 0.003, 0.3351, 0.013], ["Ga", 0.1702, 0.6696, 0.0557], ["Ga", 0.3337, 0.0006, 0.0553], ["Ga", 0.1673, 0.1676, 0.0544], ["Ga", 0.3344, 0.5009, 0.0555], ["Ga", 0.5012, 0.8338, 0.0557], ["Ga", 0.4995, 0.3331, 0.0552], ["Ga", 0.6663, 0.6668, 0.0553], ["Ga", 0.8341, 0.9979, 0.0559], ["Ga", 0.665, 0.1671, 0.0563], ["Ga", 0.8322, 0.5008, 0.056], ["Ga", 0.0003, 0.8336, 0.055], ["Ga", 0.0024, 0.3337, 0.0565], ["N", 0.0, 0.5, 0.0692], ["N", 0.1667, 0.8333, 0.0692], ["N", 0.0, 0.0, 0.0692], ["N", 0.1667, 0.3333, 0.0692], ["N", 0.3333, 0.6667, 0.0692], ["N", 0.3333, 0.1667, 0.0692], ["N", 0.5, 0.5, 0.0692], ["N", 0.6667, 0.8333, 0.0692], ["N", 0.5, 0.0, 0.0692], ["N", 0.6667, 0.3333, 0.0692], ["N", 0.8333, 0.6667, 0.0692], ["N", 0.8333, 0.1667, 0.0692], ["Ga", 0.0, 0.5, 0.111], ["Ga", 0.1667, 0.8333, 0.111], ["Ga", 0.0, 0.0, 0.111], ["Ga", 0.1667, 0.3333, 0.111], ["Ga", 0.3333, 0.6667, 0.111], ["Ga", 0.3333, 0.1667, 0.111], ["Ga", 0.5, 0.5, 0.111], ["Ga", 0.6667, 0.8333, 0.111], ["Ga", 0.5, 0.0, 0.111], ["Ga", 0.6667, 0.3333, 0.111], ["Ga", 0.8333, 0.6667, 0.111], ["Ga", 0.8333, 0.1667, 0.111], ["N", 0.1667, 0.6667, 0.1247], ["N", 0.3333, 1.0, 0.1247], ["N", 0.1667, 0.1667, 0.1247], ["N", 0.3333, 0.5, 0.1247], ["N", 0.5, 0.8333, 0.1247], ["N", 0.5, 0.3333, 0.1247], ["N", 0.6667, 0.6667, 0.1247], ["N", 0.8333, 1.0, 0.1247], ["N", 0.6667, 0.1667, 0.1247], ["N", 0.8333, 0.5, 0.1247], ["N", 0.0, 0.8333, 0.1247], ["N", 1.0, 0.3333, 0.1247], ["Ga", 0.1667, 0.6667, 0.1665], ["Ga", 0.3333, 1.0, 0.1665], ["Ga", 0.1667, 0.1667, 0.1665], ["Ga", 0.3333, 0.5, 0.1665], ["Ga", 0.5, 0.8333, 0.1665], ["Ga", 0.5, 0.3333, 0.1665], ["Ga", 0.6667, 0.6667, 0.1665], ["Ga", 0.8333, 1.0, 0.1665], ["Ga", 0.6667, 0.1667, 0.1665], ["Ga", 0.8333, 0.5, 0.1665], ["Ga", 0.0, 0.8333, 0.1665], ["Ga", 1.0, 0.3333, 0.1665], ["N", 0.0, 0.5, 0.1802], ["N", 0.1667, 0.8333, 0.1802], ["N", 0.0, 0.0, 0.1802], ["N", 0.1667, 0.3333, 0.1802], ["N", 0.3333, 0.6667, 0.1802], ["N", 0.3333, 0.1667, 0.1802], ["N", 0.5, 0.5, 0.1802], ["N", 0.6667, 0.8333, 0.1802], ["N", 0.5, 0.0, 0.1802], ["N", 0.6667, 0.3333, 0.1802], ["N", 0.8333, 0.6667, 0.1802], ["N", 0.8333, 0.1667, 0.1802], ["Ga", 0.0, 0.5, 0.222], ["Ga", 0.1667, 0.8333, 0.222], ["Ga", 0.0, 0.0, 0.222], ["Ga", 0.1667, 0.3333, 0.222], ["Ga", 0.3333, 0.6667, 0.222], ["Ga", 0.3333, 0.1667, 0.222], ["Ga", 0.5, 0.5, 0.222], ["Ga", 0.6667, 0.8333, 0.222], ["Ga", 0.5, 0.0, 0.222], ["Ga", 0.6667, 0.3333, 0.222], ["Ga", 0.8333, 0.6667, 0.222], ["Ga", 0.8333, 0.1667, 0.222], ["N", 0.1667, 0.6667, 0.2356], ["N", 0.3333, 1.0, 0.2356], ["N", 0.1667, 0.1667, 0.2356], ["N", 0.3333, 0.5, 0.2356], ["N", 0.5, 0.8333, 0.2356], ["N", 0.5, 0.3333, 0.2356], ["N", 0.6667, 0.6667, 0.2356], ["N", 0.8333, 1.0, 0.2356], ["N", 0.6667, 0.1667, 0.2356], ["N", 0.8333, 0.5, 0.2356], ["N", 0.0, 0.8333, 0.2356], ["N", 1.0, 0.3333, 0.2356], ["H", 0.3333, 1.0, 0.2574], ["H", 0.1667, 0.1667, 0.2574], ["H", 0.3333, 0.5, 0.2574], ["H", 0.5, 0.8333, 0.2574], ["H", 0.6667, 0.6667, 0.2574], ["H", 0.6667, 0.1667, 0.2574], ["H", 0.8333, 0.5, 0.2574], ["H", 0.0, 0.8333, 0.2574], ["H", 1.0, 0.3333, 0.2574], ["O", 0.8694, 0.4239, 0.7412], ["O", 0.5, 0.0, 0.639], ["O", 0.5119, 0.5083, 0.7981], ["Hf", 0.5686, 0.6736, 0.7739], ["N", 0.3811, 0.9867, 0.9106], ["O", 0.8035, 0.6629, 0.9603], ["O", 0.3214, 0.9294, 0.8032], ["O", 0.7463, 0.1894, 0.8634], ["Hf", 0.2236, 0.9969, 0.9353], ["O", 0.8856, 0.1207, 0.7083], ["Hf", 0.3538, 0.5345, 0.9358], ["O", 0.6298, 0.0748, 0.6921], ["Hf", 0.5541, 0.8819, 0.937], ["O", 0.1325, 0.6804, 0.9032], ["Hf", 0.3227, 0.3153, 0.6613], ["O", 0.6893, 0.3639, 0.9614], ["Hf", 0.0667, 0.1875, 0.8092], ["O", 0.5055, 0.2291, 0.7956], ["O", 0.5224, 0.5395, 0.9101], ["Hf", 0.1011, 0.1966, 0.7322], ["O", 0.288, 0.6447, 0.6402], ["N", 0.3028, 0.3542, 0.7388], ["O", 0.2445, 0.1391, 0.9015], ["O", 0.8414, 0.0479, 0.8211], ["O", 0.1886, 0.8363, 0.6376], ["O", 0.5379, 0.0065, 0.9632], ["Hf", 0.3993, 0.8226, 0.6624], ["O", 0.4153, 0.2429, 0.6914], ["O", 0.1541, 0.8606, 0.8637], ["O", 0.0546, 0.0035, 0.8253], ["O", 0.756, 0.8076, 0.7905], ["O", 0.0045, 0.9741, 0.6373], ["Hf", 0.8478, 0.8665, 0.8274], ["Hf", 0.7599, 0.0386, 0.7801], ["Hf", 0.5587, 0.4288, 0.7118], ["O", 0.3873, 0.0367, 0.7466], ["O", 0.4952, 0.4924, 0.9609], ["O", 0.6603, 0.0435, 0.9079], ["Hf", 0.1185, 0.0256, 0.8696], ["O", 0.486, 0.4893, 0.6384], ["Hf", 0.6758, 0.9268, 0.7074], ["O", 0.1753, 0.071, 0.742], ["O", 0.8794, 0.1467, 0.641], ["O", 0.5723, 0.3438, 0.7485], ["Hf", 0.5168, 0.1588, 0.6677], ["Hf", 0.5979, 0.6675, 0.6661], ["O", 0.6672, 0.8167, 0.8513], ["Hf", 0.7472, 0.0036, 0.8733], ["O", 0.6954, 0.5662, 0.6841], ["Hf", 0.3593, 0.5604, 0.7225], ["O", 0.5878, 0.7892, 0.636], ["N", 0.9918, 0.6608, 0.6882], ["Hf", 0.8285, 0.4888, 0.6646], ["Hf", 0.8726, 0.3521, 0.8362], ["O", 0.0349, 0.3337, 0.8257], ["N", 0.9828, 0.1582, 0.7694], ["Hf", 0.3577, 0.8612, 0.7681], ["Hf", 0.6447, 0.4765, 0.9368], ["Hf", 0.3135, 0.8182, 0.8868], ["Hf", 0.1125, 0.4676, 0.6603], ["O", 0.3263, 0.1535, 0.9608], ["Hf", 0.0262, 0.8132, 0.6588], ["O", 0.3592, 0.1782, 0.6395], ["Hf", 0.7904, 0.2485, 0.7132], ["Hf", 0.9811, 0.6841, 0.8825], ["N", 0.1744, 0.766, 0.7425], ["O", 0.7134, 0.1816, 0.8053], ["O", 0.3487, 0.9467, 0.6864], ["O", 0.9252, 0.5068, 0.8627], ["O", 0.3989, 0.705, 0.9617], ["O", 0.8436, 0.7235, 0.8549], ["O", 0.4165, 0.7326, 0.9076], ["O", 0.0774, 0.9533, 0.6905], ["O", 0.8416, 0.6641, 0.6385], ["Hf", 0.8577, 0.8328, 0.9355], ["O", 0.2584, 0.4069, 0.9031], ["O", 0.6773, 0.8889, 0.7476], ["O", 0.7156, 0.1578, 0.7518], ["O", 0.9389, 0.0339, 0.8725], ["O", 0.5207, 0.4761, 0.8571], ["O", 0.4935, 0.1962, 0.8504], ["O", 0.3929, 0.6808, 0.7593], ["O", 0.5728, 0.5967, 0.7363], ["O", 0.5508, 0.3124, 0.9065], ["O", 0.4895, 0.9539, 0.8588], ["O", 0.2717, 0.2401, 0.7958], ["Hf", 0.7136, 0.3213, 0.7749], ["O", 0.1661, 0.8383, 0.961], ["Hf", 0.5061, 0.0532, 0.8214], ["Hf", 0.0463, 0.5844, 0.7208], ["N", 0.979, 0.4974, 0.6372], ["O", 0.1823, 0.3515, 0.6379], ["O", 0.2662, 0.241, 0.8512], ["O", 0.1367, 0.2257, 0.6859], ["O", 0.6993, 0.8555, 0.9598], ["Hf", 0.5542, 0.1424, 0.8891], ["Hf", 0.3765, 0.3398, 0.8888], ["Hf", 0.4405, 0.3335, 0.8242], ["O", 0.7216, 0.8384, 0.9052], ["O", 0.8256, 0.4479, 0.8047], ["O", 0.2004, 0.4118, 0.9617], ["O", 0.4289, 0.4872, 0.6883], ["N", 0.4971, 0.7551, 0.6919], ["N", 0.1931, 0.5473, 0.7018], ["Hf", 0.6603, 0.6618, 0.878], ["O", 0.7901, 0.6248, 0.9065], ["O", 0.0246, 0.8842, 0.9079], ["O", 0.6733, 0.3269, 0.6947], ["O", 0.9321, 0.3851, 0.6863], ["Hf", 0.9524, 0.0666, 0.6683], ["Hf", 0.3641, 0.2145, 0.7611], ["Hf", 0.2149, 0.9342, 0.718], ["O", 0.0047, 0.9852, 0.9589], ["O", 0.6582, 0.3151, 0.6404], ["O", 0.7814, 0.8709, 0.6805], ["O", 0.5455, 0.9235, 0.792]]}, "structure_after_r2scan": {"lattice_angstrom": [[9.567, 5.524, 0.0], [-9.567, 5.524, 0.0], [0.0, 0.0, 46.802]], "sites_fractional": [["Ga", 0.9931, 0.4974, 0.5993], ["Ga", 0.168, 0.8289, 0.5989], ["Ga", 0.9957, 0.9948, 0.598], ["Ga", 0.1648, 0.3334, 0.5968], ["Ga", 0.3252, 0.6592, 0.6002], ["Ga", 0.3329, 0.164, 0.5996], ["Ga", 0.4982, 0.4981, 0.5992], ["Ga", 0.6598, 0.8276, 0.5972], ["Ga", 0.4977, 0.9954, 0.6006], ["Ga", 0.6627, 0.3276, 0.6006], ["Ga", 0.8314, 0.6626, 0.5981], ["Ga", 0.8377, 0.1638, 0.6027], ["N", 0.1627, 0.6622, 0.5851], ["N", 0.3333, 0.9988, 0.5862], ["N", 0.1652, 0.1637, 0.5861], ["N", 0.3333, 0.5001, 0.585], ["N", 0.4903, 0.8287, 0.5856], ["N", 0.4983, 0.3303, 0.5859], ["N", 0.6653, 0.662, 0.585], ["N", 0.8293, 0.996, 0.5858], ["N", 0.6678, 0.1616, 0.5881], ["N", 0.8252, 0.4936, 0.5851], ["N", 0.0008, 0.83, 0.5855], ["N", 0.9962, 0.3297, 0.5855], ["Ga", 0.1663, 0.6659, 0.544], ["Ga", 0.3337, 0.0, 0.5443], ["Ga", 0.167, 0.1663, 0.544], ["Ga", 0.334, 0.5011, 0.5437], ["Ga", 0.4976, 0.8328, 0.5441], ["Ga", 0.5004, 0.3333, 0.5443], ["Ga", 0.6665, 0.6655, 0.5437], ["Ga", 0.8328, 0.0005, 0.5442], ["Ga", 0.6674, 0.166, 0.5453], ["Ga", 0.832, 0.4988, 0.5439], ["Ga", 0.0003, 0.8326, 0.5439], ["Ga", 0.9986, 0.3326, 0.5442], ["N", 0.0, 0.5, 0.5303], ["N", 0.1667, 0.8333, 0.5303], ["N", 0.0, 0.0, 0.5303], ["N", 0.1667, 0.3333, 0.5303], ["N", 0.3333, 0.6667, 0.5303], ["N", 0.3333, 0.1667, 0.5303], ["N", 0.5, 0.5, 0.5303], ["N", 0.6667, 0.8333, 0.5303], ["N", 0.5, 0.0, 0.5303], ["N", 0.6667, 0.3333, 0.5303], ["N", 0.8333, 0.6667, 0.5303], ["N", 0.8333, 0.1667, 0.5303], ["Ga", 0.0, 0.5, 0.4885], ["Ga", 0.1667, 0.8333, 0.4885], ["Ga", 0.0, 0.0, 0.4885], ["Ga", 0.1667, 0.3333, 0.4885], ["Ga", 0.3333, 0.6667, 0.4885], ["Ga", 0.3333, 0.1667, 0.4885], ["Ga", 0.5, 0.5, 0.4885], ["Ga", 0.6667, 0.8333, 0.4885], ["Ga", 0.5, 0.0, 0.4885], ["Ga", 0.6667, 0.3333, 0.4885], ["Ga", 0.8333, 0.6667, 0.4885], ["Ga", 0.8333, 0.1667, 0.4885], ["N", 0.1667, 0.6667, 0.4748], ["N", 0.3333, 1.0, 0.4748], ["N", 0.1667, 0.1667, 0.4748], ["N", 0.3333, 0.5, 0.4748], ["N", 0.5, 0.8333, 0.4748], ["N", 0.5, 0.3333, 0.4748], ["N", 0.6667, 0.6667, 0.4748], ["N", 0.8333, 1.0, 0.4748], ["N", 0.6667, 0.1667, 0.4748], ["N", 0.8333, 0.5, 0.4748], ["N", 0.0, 0.8333, 0.4748], ["N", 1.0, 0.3333, 0.4748], ["Ga", 0.1667, 0.6667, 0.433], ["Ga", 0.3333, 1.0, 0.433], ["Ga", 0.1667, 0.1667, 0.433], ["Ga", 0.3333, 0.5, 0.433], ["Ga", 0.5, 0.8333, 0.433], ["Ga", 0.5, 0.3333, 0.433], ["Ga", 0.6667, 0.6667, 0.433], ["Ga", 0.8333, 1.0, 0.433], ["Ga", 0.6667, 0.1667, 0.433], ["Ga", 0.8333, 0.5, 0.433], ["Ga", 0.0, 0.8333, 0.433], ["Ga", 1.0, 0.3333, 0.433], ["N", 0.0, 0.5, 0.4193], ["N", 0.1667, 0.8333, 0.4193], ["N", 0.0, 0.0, 0.4193], ["N", 0.1667, 0.3333, 0.4193], ["N", 0.3333, 0.6667, 0.4193], ["N", 0.3333, 0.1667, 0.4193], ["N", 0.5, 0.5, 0.4193], ["N", 0.6667, 0.8333, 0.4193], ["N", 0.5, 0.0, 0.4193], ["N", 0.6667, 0.3333, 0.4193], ["N", 0.8333, 0.6667, 0.4193], ["N", 0.8333, 0.1667, 0.4193], ["Ga", 0.0, 0.5, 0.3775], ["Ga", 0.1667, 0.8333, 0.3775], ["Ga", 0.0, 0.0, 0.3775], ["Ga", 0.1667, 0.3333, 0.3775], ["Ga", 0.3333, 0.6667, 0.3775], ["Ga", 0.3333, 0.1667, 0.3775], ["Ga", 0.5, 0.5, 0.3775], ["Ga", 0.6667, 0.8333, 0.3775], ["Ga", 0.5, 0.0, 0.3775], ["Ga", 0.6667, 0.3333, 0.3775], ["Ga", 0.8333, 0.6667, 0.3775], ["Ga", 0.8333, 0.1667, 0.3775], ["N", 0.1667, 0.6667, 0.3638], ["N", 0.3333, 1.0, 0.3638], ["N", 0.1667, 0.1667, 0.3638], ["N", 0.3333, 0.5, 0.3638], ["N", 0.5, 0.8333, 0.3638], ["N", 0.5, 0.3333, 0.3638], ["N", 0.6667, 0.6667, 0.3638], ["N", 0.8333, 1.0, 0.3638], ["N", 0.6667, 0.1667, 0.3638], ["N", 0.8333, 0.5, 0.3638], ["N", 0.0, 0.8333, 0.3638], ["N", 1.0, 0.3333, 0.3638], ["H", 0.3333, 1.0, 0.3421], ["H", 0.1667, 0.1667, 0.3421], ["H", 0.3333, 0.5, 0.3421], ["H", 0.5, 0.8333, 0.3421], ["H", 0.6667, 0.6667, 0.3421], ["H", 0.6667, 0.1667, 0.3421], ["H", 0.8333, 0.5, 0.3421], ["H", 0.0, 0.8333, 0.3421], ["H", 1.0, 0.3333, 0.3421], ["Ga", 0.004, 0.5048, 0.0055], ["Ga", 0.1688, 0.8376, 0.9988], ["Ga", 0.0059, 0.0039, 0.998], ["Ga", 0.1753, 0.3445, 0.9979], ["Ga", 0.3438, 0.6732, 0.9995], ["Ga", 0.335, 0.1686, 0.9988], ["Ga", 0.4992, 0.5005, 0.0007], ["Ga", 0.6678, 0.8362, 0.9995], ["Ga", 0.5014, 0.0021, 0.0002], ["Ga", 0.6678, 0.3371, 0.9991], ["Ga", 0.8332, 0.6713, 0.9993], ["Ga", 0.8315, 0.1667, 0.0065], ["N", 0.1728, 0.6703, 0.0128], ["N", 0.3355, 0.0022, 0.0138], ["N", 0.1676, 0.1735, 0.0124], ["N", 0.3375, 0.5058, 0.0148], ["N", 0.5061, 0.8389, 0.0149], ["N", 0.5013, 0.3343, 0.0138], ["N", 0.6668, 0.6693, 0.0138], ["N", 0.8378, 0.0029, 0.0134], ["N", 0.6687, 0.1731, 0.0143], ["N", 0.8371, 0.5057, 0.0134], ["N", 0.0004, 0.8355, 0.0135], ["N", 0.0012, 0.3351, 0.0132], ["Ga", 0.17, 0.6696, 0.0554], ["Ga", 0.3336, 0.0006, 0.055], ["Ga", 0.1669, 0.1676, 0.0543], ["Ga", 0.3344, 0.5011, 0.0555], ["Ga", 0.501, 0.834, 0.0556], ["Ga", 0.4992, 0.333, 0.0551], ["Ga", 0.6661, 0.6668, 0.0552], ["Ga", 0.834, 0.998, 0.0557], ["Ga", 0.6648, 0.1672, 0.0561], ["Ga", 0.8322, 0.501, 0.0557], ["Ga", 0.0, 0.8335, 0.0548], ["Ga", 0.0021, 0.3337, 0.0563], ["N", 0.0, 0.5, 0.0692], ["N", 0.1667, 0.8333, 0.0692], ["N", 0.0, 0.0, 0.0692], ["N", 0.1667, 0.3333, 0.0692], ["N", 0.3333, 0.6667, 0.0692], ["N", 0.3333, 0.1667, 0.0692], ["N", 0.5, 0.5, 0.0692], ["N", 0.6667, 0.8333, 0.0692], ["N", 0.5, 0.0, 0.0692], ["N", 0.6667, 0.3333, 0.0692], ["N", 0.8333, 0.6667, 0.0692], ["N", 0.8333, 0.1667, 0.0692], ["Ga", 0.0, 0.5, 0.111], ["Ga", 0.1667, 0.8333, 0.111], ["Ga", 0.0, 0.0, 0.111], ["Ga", 0.1667, 0.3333, 0.111], ["Ga", 0.3333, 0.6667, 0.111], ["Ga", 0.3333, 0.1667, 0.111], ["Ga", 0.5, 0.5, 0.111], ["Ga", 0.6667, 0.8333, 0.111], ["Ga", 0.5, 0.0, 0.111], ["Ga", 0.6667, 0.3333, 0.111], ["Ga", 0.8333, 0.6667, 0.111], ["Ga", 0.8333, 0.1667, 0.111], ["N", 0.1667, 0.6667, 0.1247], ["N", 0.3333, 1.0, 0.1247], ["N", 0.1667, 0.1667, 0.1247], ["N", 0.3333, 0.5, 0.1247], ["N", 0.5, 0.8333, 0.1247], ["N", 0.5, 0.3333, 0.1247], ["N", 0.6667, 0.6667, 0.1247], ["N", 0.8333, 1.0, 0.1247], ["N", 0.6667, 0.1667, 0.1247], ["N", 0.8333, 0.5, 0.1247], ["N", 0.0, 0.8333, 0.1247], ["N", 1.0, 0.3333, 0.1247], ["Ga", 0.1667, 0.6667, 0.1665], ["Ga", 0.3333, 1.0, 0.1665], ["Ga", 0.1667, 0.1667, 0.1665], ["Ga", 0.3333, 0.5, 0.1665], ["Ga", 0.5, 0.8333, 0.1665], ["Ga", 0.5, 0.3333, 0.1665], ["Ga", 0.6667, 0.6667, 0.1665], ["Ga", 0.8333, 1.0, 0.1665], ["Ga", 0.6667, 0.1667, 0.1665], ["Ga", 0.8333, 0.5, 0.1665], ["Ga", 0.0, 0.8333, 0.1665], ["Ga", 1.0, 0.3333, 0.1665], ["N", 0.0, 0.5, 0.1802], ["N", 0.1667, 0.8333, 0.1802], ["N", 0.0, 0.0, 0.1802], ["N", 0.1667, 0.3333, 0.1802], ["N", 0.3333, 0.6667, 0.1802], ["N", 0.3333, 0.1667, 0.1802], ["N", 0.5, 0.5, 0.1802], ["N", 0.6667, 0.8333, 0.1802], ["N", 0.5, 0.0, 0.1802], ["N", 0.6667, 0.3333, 0.1802], ["N", 0.8333, 0.6667, 0.1802], ["N", 0.8333, 0.1667, 0.1802], ["Ga", 0.0, 0.5, 0.222], ["Ga", 0.1667, 0.8333, 0.222], ["Ga", 0.0, 0.0, 0.222], ["Ga", 0.1667, 0.3333, 0.222], ["Ga", 0.3333, 0.6667, 0.222], ["Ga", 0.3333, 0.1667, 0.222], ["Ga", 0.5, 0.5, 0.222], ["Ga", 0.6667, 0.8333, 0.222], ["Ga", 0.5, 0.0, 0.222], ["Ga", 0.6667, 0.3333, 0.222], ["Ga", 0.8333, 0.6667, 0.222], ["Ga", 0.8333, 0.1667, 0.222], ["N", 0.1667, 0.6667, 0.2356], ["N", 0.3333, 1.0, 0.2356], ["N", 0.1667, 0.1667, 0.2356], ["N", 0.3333, 0.5, 0.2356], ["N", 0.5, 0.8333, 0.2356], ["N", 0.5, 0.3333, 0.2356], ["N", 0.6667, 0.6667, 0.2356], ["N", 0.8333, 1.0, 0.2356], ["N", 0.6667, 0.1667, 0.2356], ["N", 0.8333, 0.5, 0.2356], ["N", 0.0, 0.8333, 0.2356], ["N", 1.0, 0.3333, 0.2356], ["H", 0.3333, 1.0, 0.2574], ["H", 0.1667, 0.1667, 0.2574], ["H", 0.3333, 0.5, 0.2574], ["H", 0.5, 0.8333, 0.2574], ["H", 0.6667, 0.6667, 0.2574], ["H", 0.6667, 0.1667, 0.2574], ["H", 0.8333, 0.5, 0.2574], ["H", 0.0, 0.8333, 0.2574], ["H", 1.0, 0.3333, 0.2574], ["O", 0.8514, 0.4314, 0.7419], ["O", 0.4758, 0.9853, 0.6412], ["O", 0.492, 0.515, 0.7977], ["Hf", 0.5477, 0.6806, 0.7732], ["N", 0.3674, 0.9851, 0.911], ["O", 0.7977, 0.6648, 0.9603], ["O", 0.2979, 0.9329, 0.8037], ["O", 0.7297, 0.1952, 0.8635], ["Hf", 0.2096, 0.997, 0.9351], ["O", 0.8677, 0.1278, 0.7087], ["Hf", 0.3446, 0.5358, 0.9357], ["O", 0.6119, 0.0843, 0.6933], ["Hf", 0.5495, 0.8823, 0.936], ["O", 0.1167, 0.6825, 0.9027], ["Hf", 0.3136, 0.3205, 0.661], ["O", 0.6823, 0.3675, 0.9613], ["Hf", 0.0462, 0.1938, 0.8095], ["O", 0.4842, 0.2361, 0.7958], ["O", 0.512, 0.5419, 0.9106], ["Hf", 0.077, 0.2041, 0.7326], ["O", 0.2809, 0.6382, 0.6402], ["N", 0.2765, 0.3625, 0.7392], ["O", 0.2351, 0.1395, 0.9011], ["O", 0.8211, 0.0518, 0.8219], ["O", 0.1758, 0.8272, 0.6391], ["O", 0.5418, 0.0094, 0.9631], ["Hf", 0.3502, 0.8117, 0.6651], ["O", 0.4028, 0.2493, 0.6918], ["O", 0.1395, 0.8652, 0.8634], ["O", 0.0353, 0.0085, 0.8252], ["O", 0.7353, 0.8166, 0.79], ["O", 0.9908, 0.975, 0.6374], ["Hf", 0.8293, 0.87, 0.8267], ["Hf", 0.737, 0.0436, 0.7805], ["Hf", 0.5473, 0.4382, 0.7112], ["O", 0.3617, 0.0425, 0.7475], ["O", 0.4864, 0.4907, 0.9612], ["O", 0.646, 0.045, 0.9072], ["Hf", 0.1052, 0.0309, 0.869], ["O", 0.4759, 0.4866, 0.6385], ["Hf", 0.6543, 0.9332, 0.7072], ["O", 0.1533, 0.082, 0.7428], ["O", 0.8737, 0.1524, 0.6413], ["O", 0.5522, 0.3528, 0.7484], ["Hf", 0.5014, 0.1602, 0.6685], ["Hf", 0.5833, 0.6748, 0.6666], ["O", 0.6519, 0.8214, 0.8516], ["Hf", 0.7364, 0.012, 0.8723], ["O", 0.6816, 0.5727, 0.6829], ["Hf", 0.341, 0.5689, 0.7218], ["O", 0.61, 0.7854, 0.6337], ["N", 0.9709, 0.6702, 0.6895], ["Hf", 0.8187, 0.492, 0.6647], ["Hf", 0.8524, 0.3571, 0.8358], ["O", 0.0167, 0.3415, 0.826], ["N", 0.9596, 0.1652, 0.7701], ["Hf", 0.3351, 0.8666, 0.7684], ["Hf", 0.6355, 0.4783, 0.9365], ["Hf", 0.2999, 0.8187, 0.8869], ["Hf", 0.0976, 0.452, 0.6615], ["O", 0.3163, 0.1519, 0.9608], ["Hf", 0.0153, 0.8196, 0.6594], ["O", 0.3478, 0.1781, 0.6397], ["Hf", 0.7745, 0.2564, 0.7142], ["Hf", 0.9677, 0.6903, 0.8819], ["N", 0.1541, 0.7729, 0.7427], ["O", 0.6926, 0.1885, 0.806], ["O", 0.3222, 0.9561, 0.6878], ["O", 0.9053, 0.5113, 0.8624], ["O", 0.3961, 0.7075, 0.9617], ["O", 0.8275, 0.7293, 0.8546], ["O", 0.4038, 0.7319, 0.9074], ["O", 0.0581, 0.9673, 0.6902], ["O", 0.8443, 0.6638, 0.6379], ["Hf", 0.8458, 0.8328, 0.9352], ["O", 0.2468, 0.4052, 0.9039], ["O", 0.6515, 0.8955, 0.7476], ["O", 0.6954, 0.1655, 0.7525], ["O", 0.9265, 0.0408, 0.873], ["O", 0.5069, 0.4823, 0.8572], ["O", 0.4756, 0.2025, 0.8511], ["O", 0.3722, 0.6867, 0.7589], ["O", 0.5546, 0.6043, 0.7357], ["O", 0.5384, 0.3146, 0.9069], ["O", 0.4701, 0.9589, 0.8586], ["O", 0.2511, 0.2504, 0.7963], ["Hf", 0.6926, 0.3284, 0.7751], ["O", 0.161, 0.8385, 0.9607], ["Hf", 0.483, 0.0586, 0.8213], ["Hf", 0.0296, 0.5918, 0.7207], ["N", 0.9685, 0.4866, 0.6383], ["O", 0.1763, 0.3491, 0.6363], ["O", 0.2502, 0.2454, 0.8517], ["O", 0.1176, 0.2461, 0.6852], ["O", 0.6942, 0.8573, 0.9601], ["Hf", 0.5384, 0.1434, 0.889], ["Hf", 0.3656, 0.3402, 0.8888], ["Hf", 0.4222, 0.3414, 0.8241], ["O", 0.7075, 0.8422, 0.9057], ["O", 0.8072, 0.4551, 0.8045], ["O", 0.1922, 0.4164, 0.9626], ["O", 0.4111, 0.4911, 0.6884], ["N", 0.4781, 0.7641, 0.6909], ["N", 0.1859, 0.5718, 0.6994], ["Hf", 0.646, 0.667, 0.878], ["O", 0.7782, 0.6313, 0.9066], ["O", 0.0114, 0.888, 0.9075], ["O", 0.6612, 0.3359, 0.6947], ["O", 0.9233, 0.3964, 0.6887], ["Hf", 0.9393, 0.0668, 0.6694], ["Hf", 0.3431, 0.2283, 0.7611], ["Hf", 0.191, 0.9434, 0.7196], ["O", 0.9975, 0.9825, 0.959], ["O", 0.648, 0.3131, 0.6407], ["O", 0.764, 0.8762, 0.6821], ["O", 0.5232, 0.9305, 0.7925]]}, "definitions": "The barrier for holes is the channel's valence edge less the insulator's, and that for electrons is the insulator's conduction edge less the channel's. By our own rule, the glass's valence edge passes over one filled level for every 20 anions, which in oxides usually puts it 0.2 to 0.7 eV under the highest, and with nitrogen can put it further. Its conduction edge passes over up to as many empty levels that are spread over fewer than ten atoms.", "run_times": ["r²SCAN and HSE06 on the channel's crystal (4 atoms): 11 s on 16 vCPUs (Intel Xeon).", "melt, quench and vibrations of the glass with PET-MAD, 6 runs (99 atoms): 1,754 to 2,446 s each on 4 vCPUs (AMD EPYC).", "r²SCAN relaxation of the glass in the DFT code, 6 runs (99 atoms): 129 to 827 s each on 16 vCPUs (AMD EPYC, Intel Xeon).", "levels of the glass in the DFT code, once with HSE06 and twice with dielectric-dependent PBE0, 6 runs (99 atoms): 423 to 873 s each on 16 vCPUs (AMD EPYC, Intel Xeon).", "melt and quench of the insulator on the channel with PET-MAD, 10 runs (284 atoms): 1,059 to 1,994 s each on 16 vCPUs (AMD EPYC).", "r²SCAN relaxation of the stack in the DFT code, 10 runs (374 atoms): 414 to 840 s each on 16 vCPUs (AMD EPYC, Intel Xeon)."]}